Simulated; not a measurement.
{"formula": "YPt3Si", "space_group": "I4mm", "property": "electric field gradients and quadrupole couplings", "method": {"name": "r²SCAN", "program": "dft", "known_error": "These runs use's own PAW data, which differ from the ground state's."}, "notes": ["The gradients are for atoms at rest. Vzz is the tensor's principal value of largest size. A site's number counts its element's sites in the structure's order.", "Spin–orbit coupling is left out, which can move the gradients at and beside Pt. In our tests it moved some heavy elements' by next to nothing, and Bi's in Bi₂Se₃ by over half."], "caution": "Some of these results are doubtful; see the notes after them.", "values": {"sites": {"Y": {"Vzz_1e21_V_per_m2": 4.28, "asymmetry": 0.0}, "Pt1": {"Vzz_1e21_V_per_m2": -17.1, "asymmetry": 0.0, "Vzz_axis": "along c (towards a neighbouring Si)"}, "Pt2": {"Vzz_1e21_V_per_m2": 4.34, "asymmetry": 0.74, "Vzz_axis": "along c"}, "Si": {"Vzz_1e21_V_per_m2": -3.27, "asymmetry": 0.0}}}, "structure": {"cell": {"a": 4.004, "c": 10.972}, "sites": [["Y", "2a", 0, 0, 0], ["Pt", "2a", 0, 0, 0.4185], ["Pt", "4b", 0, 0.5, 0.2426], ["Si", "2a", 0, 0, 0.6248]], "relaxed_in": "r²SCAN", "starting_structure": "a calculated one from the Alexandria database"}, "ground_state": {"method": "r²SCAN", "program": "dft", "energy_above_hull_meV_per_atom": 0, "magnetic_order": "none"}, "notes_on_the_results": {"notes": ["By Löwdin's projections in the DFT code, Pt1's d orbitals hold 9.01 electrons, and dxy + dx²−y² − (dxz + dyz)/2 − dz² is +0.14, with z along the axis of Vzz; Pt2's d orbitals hold 9.00 electrons, and dxy + dx²−y² − (dxz + dyz)/2 − dz² is −0.05, with z along the axis of Vzz. These counts move charge from anions to cations, so they compare only between sites with like neighbours, and to about 0.03 electron. A positive imbalance makes Vzz more positive, but uneven p orbitals, which aren't counted, often outweigh it.", "The gradient at Pt1 and Pt2 is what is left of large parts that cancel.", "At Y and Si, a coarser mesh of k-points may change the gradient by up to a quarter, or by 0.04 × 10²¹ V/m² where it is small.", "We haven't compared a gradient at Pt1 and Pt2 with measurement, so the known error doesn't cover it."]}, "run_times": {"this_property": ["r²SCAN single point with electric field gradients (5 atoms, 4,608 k-points): 52 s on 4 vCPUs (Intel Xeon).", "r²SCAN single point with electric field gradients on a coarser k-mesh as a check (5 atoms, 2,048 k-points): 43 s on 4 vCPUs (Intel Xeon).", "r²SCAN single point (5 atoms, 972 k-points): 17 s on 4 vCPUs (AMD EPYC).", "Together these used 7.5 vCPU-minutes."]}}